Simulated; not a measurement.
{"material": "amorphous Zr₀.₆Hf₀.₄O₂ on 4H-SiC", "family": "amorphous insulators on GaN and silicon carbide", "design": {"channel": "4H-SiC", "host": "Zr", "guest": "Hf", "share": 0.4, "nitrogen": 0}, "what": "one periodic stack of amorphous Zr₀.₆Hf₀.₄O₂ and 4H-SiC(0001), with two interfaces", "formula": "Hf12Zr18C120H24O72Si120", "method": "Quenched from the melt with the learned potential PET-MAD, and partly relaxed in r²SCAN with the channel's inner planes held. The barriers use this stack's line-up, HSE06 edges for the channel, and dielectric-dependent PBE0 edges for the vibrating glass. The channel is two mirrored halves, whose backs are capped with hydrogen and face each other across a gap.", "check_against_measurements": {"summary": "Barriers for holes were compared with 18 photoemission values from three groups, mostly of simple oxides on GaN. A change of insulator within one group's values was 0.63 eV off, against 1.03 eV for predicting no change, but among the metal oxides alone it was hardly better than predicting no change. Barriers for electrons failed the same check (1.6 eV off, no better than no change), and oxynitrides, the interface's own dipole and the other properties are unchecked.", "properties": {"barrier for holes": {"bar": "missed, with an error in a change of 0.63 eV, where 0.5 was allowed and predicting no change gives 1.03", "least_change_taken_as_resolved": "0.65 eV"}}, "failed": {"barrier for electrons": "an error in a change of 1.63 eV, against a bar of 0.50 and 1.60 for predicting no change"}}, "known_limit": "Against 12 measured cases on GaN and SiC, ten of this method's conduction edges were within about 0.8 eV, as often high as low. MgO's was about 3 eV too low, and that of an oxide of Al and Ti 1.5 eV too high. So a change in the barrier for electrons between insulators was no better than predicting none.", "caveats": ["By our own rule, a cell is partly crystallised if its cations' strongest Bragg peak is over half a perfect crystal's. Glassy ones have 0.15 to 0.4 of it, and some lie between.", "The hybrid's gaps of these glasses can miss those of real films by about 2 eV either way. Silica's is 9.9 eV against a measured 8.9 (Afanas'ev and Stesmans, 2000), and MgO's barriers on GaN are 2.3 eV for holes and 0.1 for electrons, against a measured 1.2 and 2.8 (Supardan and colleagues, 2019)."], "quench_ps": 13.8, "partly_crystallised": false, "strongest_bragg_peak_of_the_cations": 0.278, "barriers_ev": {"electrons": 0.785, "holes": 1.708}, "r2scan_gap_at_one_k_point_ev": 3.094, "largest_force_left_ev_angstrom": 0.345, "structure_from_learned_potential": {"lattice_angstrom": [[9.228, 5.328, 0.0], [-9.228, 5.328, 0.0], [0.0, 0.0, 43.555]], "sites_fractional": [["Si", 0.998, 0.4993, 0.6293], ["Si", 0.1649, 0.8326, 0.6315], ["Si", 0.9963, 0.998, 0.6284], ["Si", 0.1641, 0.3331, 0.6282], ["Si", 0.3311, 0.6651, 0.6299], ["Si", 0.3322, 0.1722, 0.6296], ["Si", 0.4996, 0.5045, 0.6281], ["Si", 0.6659, 0.8351, 0.6292], ["Si", 0.4961, 0.9961, 0.63], ["Si", 0.6645, 0.3363, 0.6287], ["Si", 0.8305, 0.6665, 0.629], ["Si", 0.8292, 0.1682, 0.6299], ["C", 0.1654, 0.6667, 0.6157], ["C", 0.3311, 0.001, 0.6166], ["C", 0.1635, 0.1659, 0.6147], ["C", 0.3307, 0.5002, 0.6145], ["C", 0.4974, 0.8316, 0.6152], ["C", 0.4994, 0.3362, 0.6143], ["C", 0.6669, 0.6697, 0.6143], ["C", 0.8313, 0.0019, 0.6149], ["C", 0.6617, 0.1663, 0.6152], ["C", 0.8325, 0.5006, 0.615], ["C", 0.9991, 0.8322, 0.6152], ["C", 0.9973, 0.3332, 0.6148], ["Si", 0.1665, 0.6669, 0.5719], ["Si", 0.3328, 0.0001, 0.5722], ["Si", 0.1661, 0.1664, 0.5713], ["Si", 0.3328, 0.5002, 0.5713], ["Si", 0.4994, 0.8329, 0.5716], ["Si", 0.4999, 0.3335, 0.5713], ["Si", 0.6669, 0.6674, 0.5712], ["Si", 0.8328, 0.0004, 0.5715], ["Si", 0.6655, 0.1664, 0.5717], ["Si", 0.8332, 0.5001, 0.5714], ["Si", 0.0001, 0.833, 0.5717], ["Si", 0.9994, 0.3332, 0.5714], ["C", 0.1667, 0.5, 0.5571], ["C", 0.3333, 0.8333, 0.5571], ["C", 0.1667, 1.0, 0.5571], ["C", 0.3333, 0.3333, 0.5571], ["C", 0.5, 0.6667, 0.5571], ["C", 0.5, 0.1667, 0.5571], ["C", 0.6667, 0.5, 0.5571], ["C", 0.8333, 0.8333, 0.5571], ["C", 0.6667, 1.0, 0.5571], ["C", 0.8333, 0.3333, 0.5571], ["C", 0.0, 0.6667, 0.5571], ["C", 0.0, 0.1667, 0.5571], ["Si", 0.1667, 0.5, 0.5136], ["Si", 0.3333, 0.8333, 0.5136], ["Si", 0.1667, 1.0, 0.5136], ["Si", 0.3333, 0.3333, 0.5136], ["Si", 0.5, 0.6667, 0.5136], ["Si", 0.5, 0.1667, 0.5136], ["Si", 0.6667, 0.5, 0.5136], ["Si", 0.8333, 0.8333, 0.5136], ["Si", 0.6667, 1.0, 0.5136], ["Si", 0.8333, 0.3333, 0.5136], ["Si", 0.0, 0.6667, 0.5136], ["Si", 0.0, 0.1667, 0.5136], ["C", 0.1667, 0.6667, 0.4991], ["C", 0.3333, 0.0, 0.4991], ["C", 0.1667, 0.1667, 0.4991], ["C", 0.3333, 0.5, 0.4991], ["C", 0.5, 0.8333, 0.4991], ["C", 0.5, 0.3333, 0.4991], ["C", 0.6667, 0.6667, 0.4991], ["C", 0.8333, 0.0, 0.4991], ["C", 0.6667, 0.1667, 0.4991], ["C", 0.8333, 0.5, 0.4991], ["C", 0.0, 0.8333, 0.4991], ["C", 0.0, 0.3333, 0.4991], ["Si", 0.1667, 0.6667, 0.4558], ["Si", 0.3333, 0.0, 0.4558], ["Si", 0.1667, 0.1667, 0.4558], ["Si", 0.3333, 0.5, 0.4558], ["Si", 0.5, 0.8333, 0.4558], ["Si", 0.5, 0.3333, 0.4558], ["Si", 0.6667, 0.6667, 0.4558], ["Si", 0.8333, 0.0, 0.4558], ["Si", 0.6667, 0.1667, 0.4558], ["Si", 0.8333, 0.5, 0.4558], ["Si", 0.0, 0.8333, 0.4558], ["Si", 0.0, 0.3333, 0.4558], ["C", 1.0, 0.5, 0.4414], ["C", 0.1667, 0.8333, 0.4414], ["C", 0.0, 0.0, 0.4414], ["C", 0.1667, 0.3333, 0.4414], ["C", 0.3333, 0.6667, 0.4414], ["C", 0.3333, 0.1667, 0.4414], ["C", 0.5, 0.5, 0.4414], ["C", 0.6667, 0.8333, 0.4414], ["C", 0.5, 1.0, 0.4414], ["C", 0.6667, 0.3333, 0.4414], ["C", 0.8333, 0.6667, 0.4414], ["C", 0.8333, 0.1667, 0.4414], ["Si", 1.0, 0.5, 0.398], ["Si", 0.1667, 0.8333, 0.398], ["Si", 0.0, 0.0, 0.398], ["Si", 0.1667, 0.3333, 0.398], ["Si", 0.3333, 0.6667, 0.398], ["Si", 0.3333, 0.1667, 0.398], ["Si", 0.5, 0.5, 0.398], ["Si", 0.6667, 0.8333, 0.398], ["Si", 0.5, 1.0, 0.398], ["Si", 0.6667, 0.3333, 0.398], ["Si", 0.8333, 0.6667, 0.398], ["Si", 0.8333, 0.1667, 0.398], ["C", 0.1667, 0.6667, 0.3835], ["C", 0.3333, 0.0, 0.3835], ["C", 0.1667, 0.1667, 0.3835], ["C", 0.3333, 0.5, 0.3835], ["C", 0.5, 0.8333, 0.3835], ["C", 0.5, 0.3333, 0.3835], ["C", 0.6667, 0.6667, 0.3835], ["C", 0.8333, 0.0, 0.3835], ["C", 0.6667, 0.1667, 0.3835], ["C", 0.8333, 0.5, 0.3835], ["C", 0.0, 0.8333, 0.3835], ["C", 0.0, 0.3333, 0.3835], ["H", 0.1667, 0.6667, 0.3589], ["H", 0.3333, 0.0, 0.3589], ["H", 0.1667, 0.1667, 0.3589], ["H", 0.3333, 0.5, 0.3589], ["H", 0.5, 0.8333, 0.3589], ["H", 0.5, 0.3333, 0.3589], ["H", 0.6667, 0.6667, 0.3589], ["H", 0.8333, 0.0, 0.3589], ["H", 0.6667, 0.1667, 0.3589], ["H", 0.8333, 0.5, 0.3589], ["H", 0.0, 0.8333, 0.3589], ["H", 0.0, 0.3333, 0.3589], ["Si", 0.001, 0.5037, 0.0008], ["Si", 0.1704, 0.835, 0.001], ["Si", 0.0025, 0.0027, 0.9999], ["Si", 0.1671, 0.334, 0.9998], ["Si", 0.3302, 0.6638, 0.0024], ["Si", 0.3355, 0.1688, 0.9982], ["Si", 0.4996, 0.5025, 0.9988], ["Si", 0.6691, 0.8327, 0.9985], ["Si", 0.5017, 0.0006, 0.0008], ["Si", 0.6702, 0.335, 0.9998], ["Si", 0.8302, 0.6658, 0.0006], ["Si", 0.8369, 0.1707, 0.9993], ["C", 0.1666, 0.6681, 0.0157], ["C", 0.3355, 0.0033, 0.0142], ["C", 0.17, 0.169, 0.0138], ["C", 0.333, 0.4985, 0.0148], ["C", 0.5009, 0.8328, 0.0139], ["C", 0.5015, 0.3351, 0.013], ["C", 0.6652, 0.6663, 0.0144], ["C", 0.8345, 0.0016, 0.0134], ["C", 0.6684, 0.1673, 0.0142], ["C", 0.8336, 0.5008, 0.0148], ["C", 0.0008, 0.8339, 0.0139], ["C", 0.0026, 0.3364, 0.0143], ["Si", 0.1663, 0.6667, 0.0585], ["Si", 0.3337, 0.0011, 0.0578], ["Si", 0.1676, 0.1673, 0.0575], ["Si", 0.3332, 0.4993, 0.058], ["Si", 0.5006, 0.8334, 0.0577], ["Si", 0.5001, 0.3337, 0.0571], ["Si", 0.6661, 0.6664, 0.0577], ["Si", 0.8334, 0.0002, 0.0573], ["Si", 0.6671, 0.1668, 0.0577], ["Si", 0.8331, 0.4999, 0.058], ["Si", 0.0, 0.8335, 0.0576], ["Si", 0.0006, 0.3338, 0.0577], ["C", 0.1667, 0.5, 0.0721], ["C", 0.3333, 0.8333, 0.0721], ["C", 0.1667, 1.0, 0.0721], ["C", 0.3333, 0.3333, 0.0721], ["C", 0.5, 0.6667, 0.0721], ["C", 0.5, 0.1667, 0.0721], ["C", 0.6667, 0.5, 0.0721], ["C", 0.8333, 0.8333, 0.0721], ["C", 0.6667, 1.0, 0.0721], ["C", 0.8333, 0.3333, 0.0721], ["C", 0.0, 0.6667, 0.0721], ["C", 0.0, 0.1667, 0.0721], ["Si", 0.1667, 0.5, 0.1156], ["Si", 0.3333, 0.8333, 0.1156], ["Si", 0.1667, 1.0, 0.1156], ["Si", 0.3333, 0.3333, 0.1156], ["Si", 0.5, 0.6667, 0.1156], ["Si", 0.5, 0.1667, 0.1156], ["Si", 0.6667, 0.5, 0.1156], ["Si", 0.8333, 0.8333, 0.1156], ["Si", 0.6667, 1.0, 0.1156], ["Si", 0.8333, 0.3333, 0.1156], ["Si", 0.0, 0.6667, 0.1156], ["Si", 0.0, 0.1667, 0.1156], ["C", 0.1667, 0.6667, 0.1301], ["C", 0.3333, 0.0, 0.1301], ["C", 0.1667, 0.1667, 0.1301], ["C", 0.3333, 0.5, 0.1301], ["C", 0.5, 0.8333, 0.1301], ["C", 0.5, 0.3333, 0.1301], ["C", 0.6667, 0.6667, 0.1301], ["C", 0.8333, 0.0, 0.1301], ["C", 0.6667, 0.1667, 0.1301], ["C", 0.8333, 0.5, 0.1301], ["C", 0.0, 0.8333, 0.1301], ["C", 0.0, 0.3333, 0.1301], ["Si", 0.1667, 0.6667, 0.1734], ["Si", 0.3333, 0.0, 0.1734], ["Si", 0.1667, 0.1667, 0.1734], ["Si", 0.3333, 0.5, 0.1734], ["Si", 0.5, 0.8333, 0.1734], ["Si", 0.5, 0.3333, 0.1734], ["Si", 0.6667, 0.6667, 0.1734], ["Si", 0.8333, 0.0, 0.1734], ["Si", 0.6667, 0.1667, 0.1734], ["Si", 0.8333, 0.5, 0.1734], ["Si", 0.0, 0.8333, 0.1734], ["Si", 0.0, 0.3333, 0.1734], ["C", 1.0, 0.5, 0.1878], ["C", 0.1667, 0.8333, 0.1878], ["C", 0.0, 0.0, 0.1878], ["C", 0.1667, 0.3333, 0.1878], ["C", 0.3333, 0.6667, 0.1878], ["C", 0.3333, 0.1667, 0.1878], ["C", 0.5, 0.5, 0.1878], ["C", 0.6667, 0.8333, 0.1878], ["C", 0.5, 1.0, 0.1878], ["C", 0.6667, 0.3333, 0.1878], ["C", 0.8333, 0.6667, 0.1878], ["C", 0.8333, 0.1667, 0.1878], ["Si", 1.0, 0.5, 0.2312], ["Si", 0.1667, 0.8333, 0.2312], ["Si", 0.0, 0.0, 0.2312], ["Si", 0.1667, 0.3333, 0.2312], ["Si", 0.3333, 0.6667, 0.2312], ["Si", 0.3333, 0.1667, 0.2312], ["Si", 0.5, 0.5, 0.2312], ["Si", 0.6667, 0.8333, 0.2312], ["Si", 0.5, 1.0, 0.2312], ["Si", 0.6667, 0.3333, 0.2312], ["Si", 0.8333, 0.6667, 0.2312], ["Si", 0.8333, 0.1667, 0.2312], ["C", 0.1667, 0.6667, 0.2457], ["C", 0.3333, 0.0, 0.2457], ["C", 0.1667, 0.1667, 0.2457], ["C", 0.3333, 0.5, 0.2457], ["C", 0.5, 0.8333, 0.2457], ["C", 0.5, 0.3333, 0.2457], ["C", 0.6667, 0.6667, 0.2457], ["C", 0.8333, 0.0, 0.2457], ["C", 0.6667, 0.1667, 0.2457], ["C", 0.8333, 0.5, 0.2457], ["C", 0.0, 0.8333, 0.2457], ["C", 0.0, 0.3333, 0.2457], ["H", 0.1667, 0.6667, 0.2703], ["H", 0.3333, 0.0, 0.2703], ["H", 0.1667, 0.1667, 0.2703], ["H", 0.3333, 0.5, 0.2703], ["H", 0.5, 0.8333, 0.2703], ["H", 0.5, 0.3333, 0.2703], ["H", 0.6667, 0.6667, 0.2703], ["H", 0.8333, 0.0, 0.2703], ["H", 0.6667, 0.1667, 0.2703], ["H", 0.8333, 0.5, 0.2703], ["H", 0.0, 0.8333, 0.2703], ["H", 0.0, 0.3333, 0.2703], ["O", 0.9176, 0.0202, 0.721], ["O", 0.9288, 0.8254, 0.9143], ["O", 0.2161, 0.9167, 0.7626], ["Zr", 0.9979, 0.7106, 0.9351], ["Zr", 0.3041, 0.9872, 0.8754], ["O", 0.5009, 0.143, 0.7755], ["O", 0.1884, 0.0304, 0.715], ["O", 0.4554, 0.7059, 0.9145], ["O", 0.7274, 0.9163, 0.8972], ["O", 0.6641, 0.0276, 0.7239], ["O", 0.4693, 0.3605, 0.7691], ["O", 0.908, 0.5724, 0.8495], ["O", 0.687, 0.3224, 0.838], ["Hf", 0.7185, 0.7567, 0.9212], ["O", 0.0138, 0.8798, 0.8159], ["O", 0.17, 0.3356, 0.961], ["O", 0.7971, 0.3261, 0.7246], ["O", 0.6736, 0.5816, 0.8954], ["Zr", 0.4678, 0.7423, 0.8288], ["Zr", 0.4943, 0.7902, 0.7032], ["O", 0.3837, 0.8301, 0.8003], ["Zr", 0.1115, 0.1583, 0.6986], ["O", 0.672, 0.3289, 0.962], ["O", 0.8149, 0.1742, 0.667], ["O", 0.0759, 0.5981, 0.7223], ["Zr", 0.9396, 0.3501, 0.9298], ["O", 0.7613, 0.2509, 0.9011], ["O", 0.7921, 0.5148, 0.7831], ["Zr", 0.1583, 0.3481, 0.8651], ["O", 0.6751, 0.7936, 0.8283], ["O", 0.2712, 0.335, 0.8325], ["Hf", 0.3361, 0.5066, 0.9325], ["Hf", 0.7853, 0.0931, 0.8765], ["Hf", 0.2717, 0.6489, 0.7676], ["O", 0.6182, 0.0084, 0.8446], ["O", 0.6757, 0.4872, 0.7204], ["O", 0.1866, 0.165, 0.7775], ["O", 0.2911, 0.5936, 0.8557], ["O", 0.988, 0.9913, 0.6662], ["O", 0.8493, 0.0408, 0.7809], ["O", 0.3037, 0.3017, 0.7208], ["O", 0.0083, 0.3984, 0.8496], ["O", 0.8259, 0.6632, 0.9631], ["O", 0.4995, 0.9836, 0.6682], ["Zr", 0.1799, 0.856, 0.8061], ["O", 0.9902, 0.2004, 0.9054], ["O", 0.8259, 0.6637, 0.6668], ["O", 0.9963, 0.4973, 0.6674], ["Zr", 0.6476, 0.1599, 0.6937], ["O", 0.0971, 0.639, 0.7951], ["Hf", 0.6548, 0.35, 0.758], ["Zr", 0.1005, 0.6032, 0.8714], ["O", 0.502, 0.5129, 0.6652], ["O", 0.3537, 0.8268, 0.7286], ["O", 0.8509, 0.1943, 0.9623], ["O", 0.4946, 0.9987, 0.9626], ["O", 0.9186, 0.5286, 0.907], ["O", 0.1924, 0.0564, 0.8968], ["O", 0.1551, 0.4356, 0.775], ["O", 0.1806, 0.8289, 0.9632], ["O", 0.0196, 0.0177, 0.9627], ["Zr", 0.1705, 0.8338, 0.7156], ["O", 0.3355, 0.5888, 0.7256], ["O", 0.5276, 0.2832, 0.8957], ["O", 0.4563, 0.0034, 0.9053], ["O", 0.2026, 0.8015, 0.8512], ["O", 0.4152, 0.6104, 0.7924], ["O", 0.3326, 0.1988, 0.6664], ["Zr", 0.3708, 0.8205, 0.9332], ["O", 0.2815, 0.3418, 0.9039], ["O", 0.4853, 0.507, 0.9612], ["O", 0.0402, 0.292, 0.7204], ["Hf", 0.7282, 0.4411, 0.8795], ["O", 0.3134, 0.6513, 0.9647], ["Zr", 0.4822, 0.3679, 0.6963], ["Hf", 0.5759, 0.1336, 0.8165], ["O", 0.5016, 0.2021, 0.7183], ["O", 0.6681, 0.8356, 0.6669], ["Hf", 0.3231, 0.1383, 0.7523], ["Hf", 0.8197, 0.8276, 0.6991], ["Zr", 0.5196, 0.1895, 0.9336], ["O", 0.166, 0.8255, 0.6689], ["O", 0.665, 0.3446, 0.6672], ["Hf", 0.2974, 0.3738, 0.788], ["O", 0.1423, 0.4861, 0.9079], ["O", 0.1929, 0.7717, 0.9072], ["O", 0.778, 0.2581, 0.7858], ["O", 0.998, 0.5143, 0.9631], ["Hf", 0.8981, 0.4588, 0.8104], ["Zr", 0.8731, 0.9481, 0.8169], ["Zr", 0.8692, 0.5388, 0.7009], ["O", 0.9422, 0.7444, 0.7183], ["Hf", 0.8544, 0.1558, 0.7459], ["O", 0.3413, 0.1706, 0.9593], ["Zr", 0.1588, 0.4865, 0.699], ["Zr", 0.1292, 0.1478, 0.9279], ["O", 0.6385, 0.7515, 0.722], ["O", 0.3301, 0.6586, 0.6681], ["O", 0.9426, 0.1107, 0.8482], ["O", 0.1594, 0.3339, 0.6662], ["O", 0.6732, 0.8247, 0.9616], ["O", 0.3694, 0.0617, 0.8326]]}, "structure_after_r2scan": {"lattice_angstrom": [[9.228, 5.328, 0.0], [-9.228, 5.328, 0.0], [0.0, 0.0, 43.555]], "sites_fractional": [["Si", 0.9992, 0.4992, 0.6293], ["Si", 0.1667, 0.8332, 0.632], ["Si", 0.9977, 0.9982, 0.6285], ["Si", 0.1649, 0.3329, 0.6283], ["Si", 0.3317, 0.6646, 0.6297], ["Si", 0.3323, 0.1713, 0.6296], ["Si", 0.5002, 0.5046, 0.6279], ["Si", 0.6677, 0.835, 0.6289], ["Si", 0.4988, 0.9972, 0.6308], ["Si", 0.6651, 0.3352, 0.6287], ["Si", 0.8319, 0.6665, 0.6289], ["Si", 0.8307, 0.1686, 0.63], ["C", 0.1663, 0.6673, 0.6159], ["C", 0.3329, 0.0012, 0.617], ["C", 0.1643, 0.1659, 0.6146], ["C", 0.3313, 0.4998, 0.6144], ["C", 0.4985, 0.832, 0.6155], ["C", 0.4999, 0.3358, 0.6145], ["C", 0.6679, 0.6694, 0.6142], ["C", 0.8327, 0.0023, 0.615], ["C", 0.6632, 0.1662, 0.6153], ["C", 0.8332, 0.5002, 0.6151], ["C", 0.0005, 0.8324, 0.6154], ["C", 0.9984, 0.3333, 0.6149], ["Si", 0.1666, 0.6669, 0.572], ["Si", 0.3332, 0.0, 0.5724], ["Si", 0.1661, 0.1664, 0.5714], ["Si", 0.3327, 0.5, 0.5713], ["Si", 0.4995, 0.833, 0.5718], ["Si", 0.5, 0.3335, 0.5713], ["Si", 0.6672, 0.6673, 0.5712], ["Si", 0.8332, 0.0006, 0.5716], ["Si", 0.6655, 0.1662, 0.5718], ["Si", 0.8334, 0.5, 0.5715], ["Si", 0.0005, 0.833, 0.5718], ["Si", 0.9995, 0.3331, 0.5715], ["C", 0.1667, 0.5, 0.5571], ["C", 0.3333, 0.8333, 0.5571], ["C", 0.1667, 1.0, 0.5571], ["C", 0.3333, 0.3333, 0.5571], ["C", 0.5, 0.6667, 0.5571], ["C", 0.5, 0.1667, 0.5571], ["C", 0.6667, 0.5, 0.5571], ["C", 0.8333, 0.8333, 0.5571], ["C", 0.6667, 1.0, 0.5571], ["C", 0.8333, 0.3333, 0.5571], ["C", 0.0, 0.6667, 0.5571], ["C", 0.0, 0.1667, 0.5571], ["Si", 0.1667, 0.5, 0.5136], ["Si", 0.3333, 0.8333, 0.5136], ["Si", 0.1667, 1.0, 0.5136], ["Si", 0.3333, 0.3333, 0.5136], ["Si", 0.5, 0.6667, 0.5136], ["Si", 0.5, 0.1667, 0.5136], ["Si", 0.6667, 0.5, 0.5136], ["Si", 0.8333, 0.8333, 0.5136], ["Si", 0.6667, 1.0, 0.5136], ["Si", 0.8333, 0.3333, 0.5136], ["Si", 0.0, 0.6667, 0.5136], ["Si", 0.0, 0.1667, 0.5136], ["C", 0.1667, 0.6667, 0.4991], ["C", 0.3333, 0.0, 0.4991], ["C", 0.1667, 0.1667, 0.4991], ["C", 0.3333, 0.5, 0.4991], ["C", 0.5, 0.8333, 0.4991], ["C", 0.5, 0.3333, 0.4991], ["C", 0.6667, 0.6667, 0.4991], ["C", 0.8333, 0.0, 0.4991], ["C", 0.6667, 0.1667, 0.4991], ["C", 0.8333, 0.5, 0.4991], ["C", 0.0, 0.8333, 0.4991], ["C", 0.0, 0.3333, 0.4991], ["Si", 0.1667, 0.6667, 0.4558], ["Si", 0.3333, 0.0, 0.4558], ["Si", 0.1667, 0.1667, 0.4558], ["Si", 0.3333, 0.5, 0.4558], ["Si", 0.5, 0.8333, 0.4558], ["Si", 0.5, 0.3333, 0.4558], ["Si", 0.6667, 0.6667, 0.4558], ["Si", 0.8333, 0.0, 0.4558], ["Si", 0.6667, 0.1667, 0.4558], ["Si", 0.8333, 0.5, 0.4558], ["Si", 0.0, 0.8333, 0.4558], ["Si", 0.0, 0.3333, 0.4558], ["C", 1.0, 0.5, 0.4414], ["C", 0.1667, 0.8333, 0.4414], ["C", 0.0, 0.0, 0.4414], ["C", 0.1667, 0.3333, 0.4414], ["C", 0.3333, 0.6667, 0.4414], ["C", 0.3333, 0.1667, 0.4414], ["C", 0.5, 0.5, 0.4414], ["C", 0.6667, 0.8333, 0.4414], ["C", 0.5, 1.0, 0.4414], ["C", 0.6667, 0.3333, 0.4414], ["C", 0.8333, 0.6667, 0.4414], ["C", 0.8333, 0.1667, 0.4414], ["Si", 1.0, 0.5, 0.398], ["Si", 0.1667, 0.8333, 0.398], ["Si", 0.0, 0.0, 0.398], ["Si", 0.1667, 0.3333, 0.398], ["Si", 0.3333, 0.6667, 0.398], ["Si", 0.3333, 0.1667, 0.398], ["Si", 0.5, 0.5, 0.398], ["Si", 0.6667, 0.8333, 0.398], ["Si", 0.5, 1.0, 0.398], ["Si", 0.6667, 0.3333, 0.398], ["Si", 0.8333, 0.6667, 0.398], ["Si", 0.8333, 0.1667, 0.398], ["C", 0.1667, 0.6667, 0.3835], ["C", 0.3333, 0.0, 0.3835], ["C", 0.1667, 0.1667, 0.3835], ["C", 0.3333, 0.5, 0.3835], ["C", 0.5, 0.8333, 0.3835], ["C", 0.5, 0.3333, 0.3835], ["C", 0.6667, 0.6667, 0.3835], ["C", 0.8333, 0.0, 0.3835], ["C", 0.6667, 0.1667, 0.3835], ["C", 0.8333, 0.5, 0.3835], ["C", 0.0, 0.8333, 0.3835], ["C", 0.0, 0.3333, 0.3835], ["H", 0.1667, 0.6667, 0.3589], ["H", 0.3333, 0.0, 0.3589], ["H", 0.1667, 0.1667, 0.3589], ["H", 0.3333, 0.5, 0.3589], ["H", 0.5, 0.8333, 0.3589], ["H", 0.5, 0.3333, 0.3589], ["H", 0.6667, 0.6667, 0.3589], ["H", 0.8333, 0.0, 0.3589], ["H", 0.6667, 0.1667, 0.3589], ["H", 0.8333, 0.5, 0.3589], ["H", 0.0, 0.8333, 0.3589], ["H", 0.0, 0.3333, 0.3589], ["Si", 0.9984, 0.5001, 1.0], ["Si", 0.1636, 0.8313, 0.9996], ["Si", 0.999, 0.001, 0.0011], ["Si", 0.1644, 0.334, 0.0001], ["Si", 0.3342, 0.6634, 0.9988], ["Si", 0.3302, 0.1648, 0.9994], ["Si", 0.4988, 0.4953, 0.0004], ["Si", 0.6649, 0.8301, 0.9994], ["Si", 0.4986, 0.9961, 0.9997], ["Si", 0.6618, 0.3276, 0.9997], ["Si", 0.8311, 0.6668, 0.0005], ["Si", 0.8338, 0.1685, 0.9989], ["C", 0.1673, 0.6658, 0.0135], ["C", 0.3318, 0.9984, 0.0134], ["C", 0.1664, 0.1682, 0.0144], ["C", 0.3326, 0.4982, 0.0142], ["C", 0.4987, 0.8306, 0.0139], ["C", 0.4974, 0.3295, 0.0145], ["C", 0.6648, 0.6646, 0.0143], ["C", 0.8306, 0.9993, 0.0136], ["C", 0.6654, 0.1634, 0.014], ["C", 0.8303, 0.4983, 0.0135], ["C", 0.9983, 0.8327, 0.0147], ["C", 0.9991, 0.3341, 0.0144], ["Si", 0.1671, 0.6665, 0.0573], ["Si", 0.3331, 0.9998, 0.0573], ["Si", 0.1672, 0.1675, 0.0578], ["Si", 0.333, 0.4996, 0.0577], ["Si", 0.4997, 0.8328, 0.0575], ["Si", 0.4992, 0.3323, 0.0577], ["Si", 0.6663, 0.6663, 0.0577], ["Si", 0.8323, 0.9999, 0.0574], ["Si", 0.6665, 0.1658, 0.0574], ["Si", 0.8325, 0.4995, 0.0574], ["Si", 0.9997, 0.8331, 0.0579], ["Si", 0.9999, 0.3335, 0.0577], ["C", 0.1667, 0.5, 0.0721], ["C", 0.3333, 0.8333, 0.0721], ["C", 0.1667, 1.0, 0.0721], ["C", 0.3333, 0.3333, 0.0721], ["C", 0.5, 0.6667, 0.0721], ["C", 0.5, 0.1667, 0.0721], ["C", 0.6667, 0.5, 0.0721], ["C", 0.8333, 0.8333, 0.0721], ["C", 0.6667, 1.0, 0.0721], ["C", 0.8333, 0.3333, 0.0721], ["C", 0.0, 0.6667, 0.0721], ["C", 0.0, 0.1667, 0.0721], ["Si", 0.1667, 0.5, 0.1156], ["Si", 0.3333, 0.8333, 0.1156], ["Si", 0.1667, 1.0, 0.1156], ["Si", 0.3333, 0.3333, 0.1156], ["Si", 0.5, 0.6667, 0.1156], ["Si", 0.5, 0.1667, 0.1156], ["Si", 0.6667, 0.5, 0.1156], ["Si", 0.8333, 0.8333, 0.1156], ["Si", 0.6667, 1.0, 0.1156], ["Si", 0.8333, 0.3333, 0.1156], ["Si", 0.0, 0.6667, 0.1156], ["Si", 0.0, 0.1667, 0.1156], ["C", 0.1667, 0.6667, 0.1301], ["C", 0.3333, 0.0, 0.1301], ["C", 0.1667, 0.1667, 0.1301], ["C", 0.3333, 0.5, 0.1301], ["C", 0.5, 0.8333, 0.1301], ["C", 0.5, 0.3333, 0.1301], ["C", 0.6667, 0.6667, 0.1301], ["C", 0.8333, 0.0, 0.1301], ["C", 0.6667, 0.1667, 0.1301], ["C", 0.8333, 0.5, 0.1301], ["C", 0.0, 0.8333, 0.1301], ["C", 0.0, 0.3333, 0.1301], ["Si", 0.1667, 0.6667, 0.1734], ["Si", 0.3333, 0.0, 0.1734], ["Si", 0.1667, 0.1667, 0.1734], ["Si", 0.3333, 0.5, 0.1734], ["Si", 0.5, 0.8333, 0.1734], ["Si", 0.5, 0.3333, 0.1734], ["Si", 0.6667, 0.6667, 0.1734], ["Si", 0.8333, 0.0, 0.1734], ["Si", 0.6667, 0.1667, 0.1734], ["Si", 0.8333, 0.5, 0.1734], ["Si", 0.0, 0.8333, 0.1734], ["Si", 0.0, 0.3333, 0.1734], ["C", 1.0, 0.5, 0.1878], ["C", 0.1667, 0.8333, 0.1878], ["C", 0.0, 0.0, 0.1878], ["C", 0.1667, 0.3333, 0.1878], ["C", 0.3333, 0.6667, 0.1878], ["C", 0.3333, 0.1667, 0.1878], ["C", 0.5, 0.5, 0.1878], ["C", 0.6667, 0.8333, 0.1878], ["C", 0.5, 1.0, 0.1878], ["C", 0.6667, 0.3333, 0.1878], ["C", 0.8333, 0.6667, 0.1878], ["C", 0.8333, 0.1667, 0.1878], ["Si", 1.0, 0.5, 0.2312], ["Si", 0.1667, 0.8333, 0.2312], ["Si", 0.0, 0.0, 0.2312], ["Si", 0.1667, 0.3333, 0.2312], ["Si", 0.3333, 0.6667, 0.2312], ["Si", 0.3333, 0.1667, 0.2312], ["Si", 0.5, 0.5, 0.2312], ["Si", 0.6667, 0.8333, 0.2312], ["Si", 0.5, 1.0, 0.2312], ["Si", 0.6667, 0.3333, 0.2312], ["Si", 0.8333, 0.6667, 0.2312], ["Si", 0.8333, 0.1667, 0.2312], ["C", 0.1667, 0.6667, 0.2457], ["C", 0.3333, 0.0, 0.2457], ["C", 0.1667, 0.1667, 0.2457], ["C", 0.3333, 0.5, 0.2457], ["C", 0.5, 0.8333, 0.2457], ["C", 0.5, 0.3333, 0.2457], ["C", 0.6667, 0.6667, 0.2457], ["C", 0.8333, 0.0, 0.2457], ["C", 0.6667, 0.1667, 0.2457], ["C", 0.8333, 0.5, 0.2457], ["C", 0.0, 0.8333, 0.2457], ["C", 0.0, 0.3333, 0.2457], ["H", 0.1667, 0.6667, 0.2703], ["H", 0.3333, 0.0, 0.2703], ["H", 0.1667, 0.1667, 0.2703], ["H", 0.3333, 0.5, 0.2703], ["H", 0.5, 0.8333, 0.2703], ["H", 0.5, 0.3333, 0.2703], ["H", 0.6667, 0.6667, 0.2703], ["H", 0.8333, 0.0, 0.2703], ["H", 0.6667, 0.1667, 0.2703], ["H", 0.8333, 0.5, 0.2703], ["H", 0.0, 0.8333, 0.2703], ["H", 0.0, 0.3333, 0.2703], ["O", 0.9314, 0.0168, 0.721], ["O", 0.9785, 0.8602, 0.9149], ["O", 0.2461, 0.9357, 0.7643], ["Zr", 0.9958, 0.6898, 0.9323], ["Zr", 0.3565, 0.9431, 0.8774], ["O", 0.5351, 0.1737, 0.7773], ["O", 0.1999, 0.0351, 0.7166], ["O", 0.5115, 0.6447, 0.9135], ["O", 0.7175, 0.8966, 0.9048], ["O", 0.6797, 0.0366, 0.7258], ["O", 0.4766, 0.3734, 0.7715], ["O", 0.9509, 0.5251, 0.8456], ["O", 0.6956, 0.2911, 0.8406], ["Hf", 0.7321, 0.7317, 0.9249], ["O", 0.0608, 0.904, 0.8154], ["O", 0.1637, 0.3459, 0.9615], ["O", 0.8029, 0.3405, 0.7245], ["O", 0.7791, 0.5931, 0.9032], ["Zr", 0.5289, 0.7684, 0.8246], ["Zr", 0.4989, 0.7873, 0.7015], ["O", 0.4421, 0.8532, 0.7944], ["Zr", 0.1228, 0.1595, 0.6985], ["O", 0.6442, 0.3075, 0.9626], ["O", 0.8182, 0.1755, 0.6672], ["O", 0.0836, 0.6022, 0.7217], ["Zr", 0.9845, 0.3418, 0.9314], ["O", 0.8316, 0.2655, 0.8959], ["O", 0.8401, 0.4984, 0.7818], ["Zr", 0.1559, 0.2886, 0.868], ["O", 0.7217, 0.7776, 0.8309], ["O", 0.2974, 0.3182, 0.8362], ["Hf", 0.3463, 0.4646, 0.9321], ["Hf", 0.7921, 0.0706, 0.8802], ["Hf", 0.3089, 0.6668, 0.7673], ["O", 0.6631, 0.9964, 0.8416], ["O", 0.6808, 0.5001, 0.7202], ["O", 0.1941, 0.1789, 0.7767], ["O", 0.3755, 0.6985, 0.855], ["O", 0.9926, 0.9923, 0.6663], ["O", 0.8468, 0.9986, 0.7797], ["O", 0.3163, 0.3061, 0.7202], ["O", 0.1104, 0.4196, 0.8434], ["O", 0.8319, 0.6736, 0.9621], ["O", 0.5078, 0.9885, 0.669], ["Zr", 0.2248, 0.8752, 0.8086], ["O", 0.0022, 0.1599, 0.9079], ["O", 0.8286, 0.6642, 0.6669], ["O", 0.9985, 0.4967, 0.6674], ["Zr", 0.6597, 0.1651, 0.6956], ["O", 0.1473, 0.6671, 0.794], ["Hf", 0.6669, 0.3759, 0.7584], ["Zr", 0.1571, 0.5992, 0.8697], ["O", 0.503, 0.5146, 0.6651], ["O", 0.3655, 0.829, 0.7282], ["O", 0.8503, 0.192, 0.9616], ["O", 0.496, 0.9867, 0.9615], ["O", 0.9881, 0.5316, 0.9044], ["O", 0.2909, 0.0394, 0.9065], ["O", 0.1573, 0.4447, 0.7798], ["O", 0.1479, 0.8217, 0.9621], ["O", 0.0077, 0.0143, 0.9642], ["Zr", 0.1808, 0.8392, 0.7165], ["O", 0.3411, 0.5866, 0.7253], ["O", 0.5878, 0.2973, 0.8989], ["O", 0.5469, 0.015, 0.9031], ["O", 0.1788, 0.7929, 0.8557], ["O", 0.4335, 0.6076, 0.792], ["O", 0.331, 0.1966, 0.6665], ["Zr", 0.4894, 0.8263, 0.9296], ["O", 0.2855, 0.2864, 0.9069], ["O", 0.4937, 0.4849, 0.963], ["O", 0.0488, 0.2907, 0.7219], ["Hf", 0.7833, 0.4222, 0.8783], ["O", 0.3485, 0.658, 0.9609], ["Zr", 0.4904, 0.3685, 0.6948], ["Hf", 0.6185, 0.1289, 0.8136], ["O", 0.5111, 0.2094, 0.7198], ["O", 0.6724, 0.8357, 0.6668], ["Hf", 0.3378, 0.1513, 0.7532], ["Hf", 0.8254, 0.8268, 0.6989], ["Zr", 0.5008, 0.1681, 0.9324], ["O", 0.1699, 0.8281, 0.6697], ["O", 0.6633, 0.3414, 0.6673], ["Hf", 0.306, 0.3773, 0.793], ["O", 0.1811, 0.4549, 0.9026], ["O", 0.2929, 0.7648, 0.9076], ["O", 0.8292, 0.2382, 0.788], ["O", 0.9965, 0.5046, 0.9618], ["Hf", 0.9782, 0.4543, 0.8035], ["Zr", 0.9031, 0.9445, 0.8173], ["Zr", 0.8786, 0.5433, 0.701], ["O", 0.9523, 0.7496, 0.7186], ["Hf", 0.8683, 0.1403, 0.7484], ["O", 0.3238, 0.1594, 0.961], ["Zr", 0.1608, 0.4844, 0.6995], ["Zr", 0.1302, 0.0742, 0.9279], ["O", 0.6444, 0.7574, 0.7221], ["O", 0.3311, 0.6563, 0.668], ["O", 0.961, 0.1035, 0.851], ["O", 0.1606, 0.333, 0.6663], ["O", 0.658, 0.8183, 0.9616], ["O", 0.4081, 0.0299, 0.8341]]}, "definitions": "The barrier for holes is the channel's valence edge less the insulator's, and that for electrons is the insulator's conduction edge less the channel's. By our own rule, the glass's valence edge passes over one filled level for every 20 anions, which in oxides usually puts it 0.2 to 0.7 eV under the highest, and with nitrogen can put it further. Its conduction edge passes over up to as many empty levels that are spread over fewer than ten atoms.", "run_times": ["r²SCAN and HSE06 on the channel's crystal (8 atoms): 8 s on 16 vCPUs (Intel Xeon).", "melt, quench and vibrations of the glass with PET-MAD, 6 runs (99 atoms): 1,718 to 1,877 s each on 4 vCPUs (AMD EPYC).", "r²SCAN relaxation of the glass in the DFT code, 6 runs (99 atoms): 141 to 843 s each on 16 vCPUs (AMD EPYC, Intel Xeon).", "levels of the glass in the DFT code, once with HSE06 and twice with dielectric-dependent PBE0, 6 runs (99 atoms): 269 to 452 s each on 16 vCPUs (AMD EPYC).", "melt and quench of the insulator on the channel with PET-MAD, 10 runs (270 atoms): 1,110 to 1,715 s each on 16 vCPUs (AMD EPYC).", "r²SCAN relaxation of the stack in the DFT code, 10 runs (366 atoms): 184 to 446 s each on 16 vCPUs (AMD EPYC)."]}